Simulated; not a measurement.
{"formula": "HfTi4Bi", "space_group": "C2/m", "property": "magnetic moments under pressure", "method": {"name": "r²SCAN, from cells of slightly less and more volume with the shape and atoms relaxed, at 0 K", "program": "dft", "known_error": "In our tests of r²SCAN on three strongly magnetic metals, the net moment's fall with pressure was within 12% of the measured one in two of them, but three times too small in YFe₂, and in 29 crystals whose d ln m/d ln V was 1 or more, another meta-GGA found no magnetic order in half, and typically differed by a factor of two in the rest."}, "notes": ["The values leave out spin–orbit coupling.", "The remaining notes are on the crystal's structure and ground state.", "r²SCAN can give a metal moments that are too large, or that the real one lacks, and can choose the wrong order."], "caution": "The crystal's structure or ground state is in some doubt; see the notes after the results.", "values": {"log_moment_slope_with_log_volume": 3.35, "hydrostatic_bulk_modulus_GPa": 102}, "structure": {"cell": {"a": 10.162, "b": 3.741, "c": 6.431, "beta": 108.57}, "sites": [["Hf", "2a", 0, 0, 0], ["Ti", "4i", 0.3256, 0, 0.1569], ["Ti", "4i", 0.3248, 0, 0.6662], ["Bi", "2c", 0, 0, 0.5]], "relaxed_in": "r²SCAN", "starting_structure": "a calculated one from the Alexandria database"}, "ground_state": {"method": "r²SCAN", "program": "dft", "energy_above_hull_meV_per_atom": 9, "magnetic_order": "antiferromagnetic"}, "notes_on_the_results": {"notes": ["With 2% less and more volume (steps of 0.02 in ln V), and the shape and atoms relaxed, in the same magnetic order, the pressure changes by +2.12 and −1.95 GPa, which is a bulk modulus of 102 GPa. Each 1% of volume changes a by 0.40%, b by 0.24% and c by 0.36%, and the angles too.", "The integral of the spin density's size, which is 0.71 μB per atom, changes by −6.93% when squeezed and by +6.49% when stretched, so d ln m/d ln V is 3.35.", "The remaining notes are on the crystal's structure and ground state.", "In its magnetic order, a distortion strains the crystal by up to 0.5%, which is averaged out in the structure that is given."]}, "run_times": {"this_property": ["r²SCAN relaxation in a fixed cell, 9 runs (12 atoms, 432 k-points, spin-polarised): from 71 s to 2.9 min (both of those: 1 step) on 16 vCPUs, summing to 18 min."]}}